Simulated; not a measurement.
{"formula": "Ra2BiO4", "space_group": "I4/mmm", "property": "relaxed structure and formation energy", "method": {"name": "r²SCAN", "program": "dft", "known_error": "On oxides and halides in our tests, it missed measured formation enthalpies by 0.07 eV per atom and volumes by 1% on average."}, "notes": ["A learned potential took the relaxation's first steps, and DFT finished it. No distortion of lower symmetry was looked for, except any that an order of spins or orbitals brings, so the crystal may be unstable against one.", "The values with spin–orbit coupling rest on a further run, with no atom moved. All the others leave it out. In our tests on four compounds of Pb, formation energies lay 0.12 eV per atom below measured enthalpies on average without the coupling, and 0.03 below with it.", "The hull is built from a list of measured and predicted phases of these elements, in the same method. Most of those were relaxed by a learned potential and then loosely by DFT, which in a few left the potential's cell as it was.", "Without spin–orbit coupling, which lowers free atoms of Tl, Pb, Bi and Po, the cohesive energy is too high.", "The states at the Fermi level are averaged over about 0.1 eV.", "A label such as O1 counts that element's sites, in the structure's order.", "The formation energy is relative to bcc Ra, rhombohedral Bi and O₂ molecules.", "Our list of phases has no other structure of this formula, so none was compared.", "Nearly all the compounds of Ra from which the hull is built are copies of like elements' compounds, so a missing competing phase is likelier than usual.", "Radium has no stable isotope, so this crystal is radioactive."], "caution": "Some of these results are doubtful; see the notes after them.", "structure": {"cell": {"a": 4.402, "c": 13.937}, "sites": [["Ra", "4e", 0, 0, 0.3533], ["Bi", "2a", 0, 0, 0], ["O", "4c", 0, 0.5, 0], ["O", "4e", 0, 0, 0.1618]], "relaxed_in": "r²SCAN", "before_relaxation": {"source": "a guess, made by putting other elements into another crystal's structure, with its cell estimated from like compounds, by learned potentials and a fit to DFT's volumes", "space_group": "I4/mmm", "cell": {"a": 4.464, "c": 13.853}, "sites": [["Ra", "4e", 0, 0, 0.354], ["Bi", "2a", 0, 0, 0], ["O", "4c", 0, 0.5, 0], ["O", "4e", 0, 0, 0.1662]]}}, "values": {"formation_energy_eV_per_atom": -2.136, "energy_above_hull_meV_per_atom": 0, "cohesive_energy_eV_per_atom": 4.5, "band_gap_eV": 0.0, "states_at_fermi_level_per_eV_per_atom": 0.11, "unenhanced_sommerfeld_coefficient_mJ_per_K2_per_mol_of_atoms": 0.27, "density_g_per_cm3": 8.92, "volume_Å3_per_atom": 19.29, "magnetic_order": "none", "formation_energy_with_spin_orbit_eV_per_atom": -2.068, "band_gap_with_spin_orbit_eV": 0.0, "states_at_fermi_level_with_spin_orbit_per_eV_per_atom": 0.11, "dimensions_of_bonding": 3, "is_polar": false, "nearest_neighbours_Å": {"Bi–O": 2.2, "Ra–O": 2.67}, "neighbours": {"Ra": "9 O (1 at 2.67, 4 at 3.00 and 4 at 3.12 Å)", "Bi": "6 O (4 at 2.20 and 2 at 2.25 Å) [BiO₆ octahedron]", "O1": "2 Bi at 2.20 Å (180° apart) and 4 Ra at 3.00 Å", "O2": "1 Bi at 2.25 Å and 5 Ra (1 at 2.67 and 4 at 3.12 Å)"}, "shortest_distances_of_other_pairs_Å": {"Ra–Bi": 3.72}, "lowest_mixture_of_other_formulas": [{"formula": "Ra3Bi2O7", "space_group": "Cmcm", "share_of_atoms": 0.857, "formation_energy_eV_per_atom": -2.057, "structure_is_by_analogy": true}, {"formula": "RaO", "space_group": "Fm-3m", "share_of_atoms": 0.143, "formation_energy_eV_per_atom": -2.527, "structure_is_by_analogy": true}], "energy_above_that_mixture_meV_per_atom": -12}, "notes_on_the_results": {"notes": ["Through its 9 O, Ra shares faces with 5 Ra and 4 Bi, edges with 4 Ra, and corners with 8 Ra and 1 Bi. Through its 6 O, Bi shares faces with 8 Ra, and corners with 2 Ra and 4 Bi (Bi–O–Bi 180°).", "The relaxed crystal is itself among the listed phases, one built by analogy with a form of Ba₂BiO₄.", "No moments survive from a start with parallel spins.", "By the formula's charges, its Bi has a partly filled s shell, so in the real crystal those ions may split into two valences and open a gap. In our tests BaBiO₃, SrBiO₃ and BiO₂ were metals with one Bi site, but had gaps in lower forms with two."]}, "run_times": {"relaxation_and_ground_state": ["The learned potential PET-MAD, first guess at the structure, which DFT may not use (7 atoms): 14 s on 4 vCPUs (Intel Xeon).", "r²SCAN single point, 4 runs (7 atoms): from 6 s (147 k-points, light settings) to 94 s (75 k-points, spin-polarised) on 4 vCPUs (Intel Xeon), summing to 2.4 min.", "r²SCAN relaxation (7 atoms, 288 k-points, 8 steps): 93 s on 4 vCPUs (Intel Xeon).", "r²SCAN single point with band energies (7 atoms, 400 k-points, bands at 172 k-points): 29 s on 4 vCPUs (Intel Xeon).", "r²SCAN single point with density of states (7 atoms, 147 k-points, 1,176-point k-mesh for the density of states): 17 s on 4 vCPUs (Intel Xeon).", "r²SCAN+SOC single point with density of states (7 atoms, 147 k-points, 1,176-point k-mesh for the density of states): 37 s on 16 vCPUs (Intel Xeon).", "Together these used 30 vCPU-minutes."]}}